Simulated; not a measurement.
{"formula": "TiNi2Pd", "space_group": "P4/mmm", "property": "Bader charges", "method": {"name": "r²SCAN, with Bader's analysis of the density", "program": "our DFT code", "known_error": "In our tests on over 100 crystals, our DFT code's and VASP's mean charges of an element differed by 0.01 e in the median, and by about 0.3 e at most, in perchlorates, where our DFT code's match a calculation with all the electrons."}, "notes": ["A Bader charge is not an oxidation state: in a salt it's usually smaller, and in an alloy it also counts how the atoms share the space.", "Our own script averages the atoms' charges, and gives any maximum of the density on a bond between two like atoms of a non-metal or metalloid to those atoms.", "Electrons between the atoms, as in an electride, count as an atom's unless the density has a maximum there."], "structure": {"cell": {"a": 3.707, "c": 3.656}, "sites": [["Ti", "1a", 0, 0, 0], ["Ni", "2e", 0, 0.5, 0.5], ["Pd", "1c", 0.5, 0.5, 0]], "relaxed_in": "r²SCAN", "starting_structure": "a calculated one from the Alexandria database"}, "values": {"mean_charges_e": {"Ti": 1.51, "Ni": -0.35, "Pd": -0.8}, "mean_basin_volumes_Å3": {"Ti": 9.1, "Ni": 12.4, "Pd": 16.3}}, "ground_state": {"method": "r²SCAN", "program": "our DFT code", "energy_above_hull_meV_per_atom": 55, "magnetic_order": "none"}, "run_times": {"this_property": ["Our DFT code, r²SCAN single point with Bader charges (4 atoms, 4,056 k-points): 21 s on 4 vCPUs (AMD EPYC)."]}}